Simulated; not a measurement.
{"formula": "Zr3Co2RuGa3", "space_group": "P-62m", "property": "altermagnetism and spin splitting", "method": {"name": "r²SCAN", "program": "dft", "known_error": "Its classing of a given order agreed with a second analysis for all 137 antiferromagnets in our tests, and r²SCAN overstated the largest splitting by 40% in the one metal that we set against photoemission (Yang et al., arXiv:2405.12575)."}, "notes": ["The remaining notes are on the crystal's structure and ground state.", "r²SCAN puts the magnetic metals Cr, Fe and Co too low in energy beside many of their compounds, so one that has been made can seem unstable, most of all where that element is among its competing phases.", "r²SCAN can give a metal moments that are too large, or that the real one lacks, and can choose the wrong order."], "structure": {"cell": {"a": 7.126, "c": 3.263}, "sites": [["Zr", "3f", 0.3951, 0, 0], ["Co", "2d", "1/3", "2/3", 0.5], ["Ru", "1a", 0, 0, 0], ["Ga", "3g", 0.7193, 0, 0.5]], "relaxed_in": "r²SCAN", "starting_structure": "a calculated one from the Open Quantum Materials Database"}, "values": {"is_altermagnet": true, "largest_spin_moment_within_a_sphere_μB": 1.03, "wave_type": "i", "mean_splitting_in_the_top_1_eV_of_filled_states_eV": 0.013, "mean_splitting_in_the_bottom_1_eV_of_empty_states_eV": 0.007, "largest_splitting_in_those_filled_states_eV": 0.098, "largest_spin_polarisation_of_a_current_percent": 0, "is_clearly_below_other_sorts_of_order": null, "best_other_order_less_best_altermagnet_meV_per_magnetic_atom": 17}, "ground_state": {"method": "r²SCAN", "program": "dft", "energy_above_hull_meV_per_atom": 26, "magnetic_order": "antiferromagnetic"}, "notes_on_the_results": {"notes": ["In the calculated order, spins are parallel out to 3.26 Å, and opposed in all of the Co–Co pairs at 4.11 Å and in all at 5.25 Å. The real crystal's pattern can be another.", "It is an altermagnet, of i-wave type. No translation or inversion takes one spin's atoms to the other's, but a twofold rotation does. So the two spins' bands are split, with a sign that changes across six surfaces through Γ. Of the orders that were searched, the best that isn't an altermagnet lies 17 meV per Co higher. That compares the best order of each sort on the structure and k-points of the search's rougher runs, and so leaves out what each gains by relaxing. An order that alternates from cell to cell is no altermagnet. For each of the 3 distinct ways to double the cell, the one that is most like this order was also run, with no atom moved from this order's own relaxed structure. The lowest of those, which alternates across the (100) planes, lies 18 meV per Co higher. The energy that is given for the best other order counts the lowest of the doubled cells too.", "The splittings leave out spin–orbit coupling, and are between each band and the same band of the other spin at its k-point. A mean splitting is over a mesh of 1,009 k-points that is skewed to keep off the planes where symmetry allows no splitting. The largest splitting found in the top 1 eV of the filled states is 0.098 eV, between −0.83 and −0.74 eV from the Fermi level, at a point near k = (0.39, 0.11, 0.5). Bands are paired in order of energy, which understates a splitting where they cross. By its symmetry, a current is unpolarised in every direction. Here k is in the reciprocal axes of the conventional cell."]}, "run_times": {"this_property": ["r²SCAN single point with band energies (9 atoms, 735 k-points, bands at 504 k-points, spin-polarised): 44 s on 16 vCPUs (AMD EPYC).", "r²SCAN single point (9 atoms, 432 k-points, spin-polarised): 33 s on 4 vCPUs (AMD EPYC).", "r²SCAN single point, 5 runs (18 atoms, spin-polarised): from 29 s (6×6×6 k-mesh) to 71 s (216 k-points) on 16 vCPUs (AMD EPYC), summing to 4.2 min.", "Together these used 81 vCPU-minutes."]}}